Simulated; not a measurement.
{"formula": "CsSm2CuSe4", "space_group": "Cmcm", "property": "electronic permittivity and Born charges", "method": {"name": "HSE06 perturbation theory, with the ions held, on the structure from r²SCAN+rVV10", "program": "our DFT code", "known_error": "In our tests of HSE06 on 19 crystals without moments, the electronic permittivity was typically 2% from the measured one, and at worst 35% too low, but no tested crystal had 4f in the core."}, "notes": ["The indices and the reflectance, at normal incidence, hold well below the gap and above the vibrations, and the polarisability is by Clausius and Mossotti's relation. A single permittivity is a mean over directions, and the single index and the reflectance follow from the mean electronic permittivity. The principal indices are listed lowest first, and the birefringence is their spread.", "Tensors have x along a and y in the plane of a and b, and a Born tensor is that of the atom at its site's listed position, with a row for each direction of the field. An element's sites are numbered in the structure's order.", "The structure's stability wasn't tested in HSE06.", "The remaining notes are on the crystal's structure and ground state.", "Sm is calculated as trivalent, with its 4f electrons held in the core, so their moment and levels are left out. Its PAW file is pslibrary's, regenerated with an added f projector that was set by agreement with VASP.", "Sm's empty 4f level may really lie below the conduction band, and narrow the gap.", "r²SCAN+rVV10 puts Cu's and Ag's filled d levels too high, so such a compound's gap is typically 0.6 to 1.1 eV too narrow, and can close."], "caution": "Some of these results are doubtful; see the notes after them.", "values": {"electronic_permittivity": 6.23, "refractive_index": 2.5, "principal_refractive_indices": [2.39, 2.535, 2.557], "birefringence": 0.168, "reflectance_below_the_gap": 0.183, "electronic_polarisability_Å3_per_formula_unit": 33.8, "electronic_permittivity_tensor": [[6.43, 0, 0], [0, 5.71, 0], [0, 0, 6.54]], "born_charges_e": [{"site": "Cs", "mean": 1.33, "tensor": [[1.13, 0, 0], [0, 1.66, 0], [0, 0, 1.19]]}, {"site": "Sm", "mean": 4.07, "tensor": [[4.34, 0, 0], [0, 3.59, 0.04], [0, 0.37, 4.29]]}, {"site": "Cu", "mean": 0.58, "tensor": [[0.71, 0, 0], [0, 0.46, 0], [0, 0, 0.57]]}, {"site": "Se1", "mean": -2.84, "tensor": [[-3.65, 0, 0], [0, -3.21, 0.93], [0, 0.85, -1.67]]}, {"site": "Se2", "mean": -2.32, "tensor": [[-1.75, 0, 0], [0, -1.47, 0], [0, 0, -3.75]]}, {"site": "Se3", "mean": -2.45, "tensor": [[-2.56, 0, 0], [0, -2.31, 0.39], [0, 0.62, -2.47]]}]}, "structure": {"cell": {"a": 4.189, "b": 14.672, "c": 14.51}, "sites": [["Cs", "4c", 0, 0.1064, 0.25], ["Sm", "8f", 0, 0.3656, 0.0615], ["Cu", "4c", 0, 0.8341, 0.25], ["Se", "4a", 0, 0, 0], ["Se", "4c", 0, 0.4219, 0.25], ["Se", "8f", 0, 0.2599, 0.6099]], "relaxed_in": "r²SCAN+rVV10", "starting_structure": "a measured one from the Crystallography Open Database"}, "ground_state": {"method": "r²SCAN+rVV10", "program": "our DFT code", "energy_above_hull_meV_per_atom": 0, "magnetic_order_without_4f_moments": "none"}, "notes_on_the_results": {"notes": ["The field's k-mesh was a little too coarse. So HSE06's response is corrected by two thirds of the change that r²SCAN shows from that mesh to a converged one, since HSE06's electronic permittivity changed by about that share in our tests. Uncorrected, the mean electronic permittivity is 6.11.", "Where the gap without exact exchange is narrow or closed, as it is here, HSE06's electronic permittivity can be far off."]}, "run_times": {"this_property": ["Our DFT code, HSE06 single point (16 atoms, 24 k-points): 4.0 min on 16 vCPUs (AMD EPYC).", "Our DFT code, HSE06 DFPT permittivity and Born charges with their ground state (16 atoms, 24 k-points): 39 min on 32 vCPUs (AMD EPYC).", "Our DFT code, r²SCAN DFPT permittivity and Born charges with their ground state, 2 runs (16 atoms): 2.7 min (24 k-points) and 14 min (80 k-points, 384-point k-mesh for the field's response in a reduced basis) on 16 vCPUs (AMD EPYC).", "Together these used 26 vCPU-hours."]}}